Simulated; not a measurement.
{"formula": "Sr3Au3Al2", "space_group": "Cmcm", "property": "electric field gradients and quadrupole couplings", "method": {"name": "r²SCAN", "program": "dft", "known_error": "These runs use's own PAW data, which differ from the ground state's."}, "notes": ["The gradients are for atoms at rest. Vzz is the tensor's principal value of largest size. A coupling is the size of eQVzz/h, for the isotope's tabulated quadrupole moment Q (Stone, IAEA, INDC(NDS)-0833, 2021). A site's number counts its element's sites in the structure's order.", "Spin–orbit coupling is left out, which can move the gradients at and beside Au. In our tests it moved some heavy elements' by next to nothing, and Bi's in Bi₂Se₃ by over half."], "caution": "Some of these results are doubtful; see the notes after them.", "structure": {"cell": {"a": 4.605, "b": 11.757, "c": 15.242}, "sites": [["Sr", "4c", 0, 0.1278, 0.25], ["Sr", "8f", 0, 0.4213, 0.107], ["Au", "4c", 0, 0.8127, 0.25], ["Au", "8f", 0, 0.1282, 0.0423], ["Al", "8f", 0, 0.2846, 0.5872]], "relaxed_in": "r²SCAN", "starting_structure": "a calculated one from the Alexandria database"}, "values": {"sites": {"Sr1": {"Vzz_1e21_V_per_m2": -5.63, "asymmetry": 0.5, "isotope": "87Sr", "quadrupole_coupling_size_MHz": 41.6, "highest_NQR_line_MHz": 6.78}, "Sr2": {"Vzz_1e21_V_per_m2": 3.01, "asymmetry": 0.43, "isotope": "87Sr", "quadrupole_coupling_size_MHz": 22.2, "highest_NQR_line_MHz": 3.65}, "Au1": {"Vzz_1e21_V_per_m2": -32.2, "asymmetry": 0.47, "Vzz_axis": "along c", "isotope": "197Au", "quadrupole_coupling_size_MHz": 426, "highest_NQR_line_MHz": 221}, "Au2": {"Vzz_1e21_V_per_m2": -22.9, "asymmetry": 0.76, "Vzz_axis": "along a", "isotope": "197Au", "quadrupole_coupling_size_MHz": 303, "highest_NQR_line_MHz": 165}, "Al": {"Vzz_1e21_V_per_m2": 1.47, "asymmetry": 0.06, "isotope": "27Al", "quadrupole_coupling_size_MHz": 5.2, "highest_NQR_line_MHz": 1.56}}}, "ground_state": {"method": "r²SCAN", "program": "dft", "energy_above_hull_meV_per_atom": 32, "magnetic_order": "none"}, "notes_on_the_results": {"notes": ["By Löwdin's projections in the DFT code, Au1's d orbitals hold 9.65 electrons, and dxy + dx²−y² − (dxz + dyz)/2 − dz² is +0.05, with z along the axis of Vzz; Au2's d orbitals hold 9.62 electrons, and dxy + dx²−y² − (dxz + dyz)/2 − dz² is +0.03, with z along the axis of Vzz. These counts move charge from anions to cations, so they compare only between sites with like neighbours, and to about 0.03 electron. A positive imbalance makes Vzz more positive, but uneven p orbitals, which aren't counted, often outweigh it.", "The gradient at Au1 and Au2 is less sure than the known error says. Those of linear gold(I) were 11 to 38% too small, and those of square-planar gold(III) up to 1.9 mm/s off, most of all where the measured one is near zero.", "At Sr1, Sr2 and Al, a coarser mesh of k-points may change the gradient by up to a quarter, or by 0.04 × 10²¹ V/m² where it is small."]}, "run_times": {"this_property": ["r²SCAN single point with electric field gradients (16 atoms, 480 k-points): 48 s on 4 vCPUs (AMD EPYC).", "r²SCAN single point with electric field gradients on a coarser k-mesh as a check (16 atoms, 288 k-points): 85 s on 4 vCPUs (Intel Xeon).", "r²SCAN single point (16 atoms, 288 k-points): 25 s on 16 vCPUs (AMD EPYC).", "Together these used 16 vCPU-minutes."]}}